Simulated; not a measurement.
{"formula": "Ba2WO3F4", "space_group": "Cc", "property": "point defect", "of": {"defect": "F vacancy", "site": ["F", "4a", 0.32, 0.4628, 0.0567]}, "method": {"name": "HSE06 supercell at one k-point, with the atoms held where r²SCAN left them after a search in PBEsol, and corrected for its size", "program": "VASP 6.6.1, with our DFT code for the band gap and the permittivities, and pydefect 0.10.1 for the correction", "known_error": "Seven anion vacancies' levels were 0.5 eV from measured ones on average."}, "notes": ["Only the nearest neighbours are listed, so longer bonds may be left out.", "In such a compound of W, HSE06's gap may be too wide as well as too narrow, and the levels' depths err with it.", "The remaining notes are on the crystal's structure and ground state.", "In a wide-gap oxide of Ti, V, Nb, Ta, Mo or W, the gap in r²SCAN is typically 0 to 15% below the measured edge of absorption, by our tests.", "With spin–orbit coupling a gap in r²SCAN is usually too narrow, so it needn't be nearer the real one than the gap without."], "caution": "Some of these results are doubtful; see the notes after them.", "values": {"host_band_gap_eV": 5.29, "stable_charges": [1, 0], "further_charges_may_be_stable": true, "transition_levels": [{"charges": "+1/0", "above_valence_band_eV": null, "below_conduction_band_eV": null}]}, "structure": {"cell": {"a": 11.481, "b": 9.438, "c": 7.186, "beta": 126.06}, "sites": [["Ba", "4a", 0, 0.1181, 0], ["Ba", "4a", 0.2076, 0.3246, 0.6716], ["W", "4a", 0.3827, 0.031, 0.5483], ["O", "4a", 0.0583, 0.4077, 0.1783], ["O", "4a", 0.2833, 0.1835, 0.3929], ["O", "4a", 0.3674, 0.0607, 0.7919], ["F", "4a", 0.0022, 0.1507, 0.3785], ["F", "4a", 0.1886, 0.0834, 0.893], ["F", "4a", 0.32, 0.4628, 0.0567], ["F", "4a", 0.4619, 0.1664, 0.1905]], "relaxed_in": "r²SCAN", "starting_structure": "a calculated one from the Materials Project"}, "ground_state": {"method": "r²SCAN", "program": "our DFT code", "energy_above_hull_meV_per_atom": 0, "magnetic_order": "none"}, "notes_on_the_results": {"notes": ["Charges from +1 to −1 were calculated, in a supercell of 80 atoms whose images lie 11.5 Å apart. There, at one mean-value k-point, away from Γ, VASP relaxed seven defect structures with PBEsol, and then, with r²SCAN, the best at each charge that the defect held. A relaxation stops, often at its first step in the second functional, once it is predicted to gain under 4 meV more in the first or 8 meV in the second, and that gain is counted. One that runs out of steps may have up to 50 meV left. The size correction (after Kumagai and Oba) uses a static permittivity of 10.4 to 19.5 by axis. Of three sites it is on the one that is lowest at a charge of +1, by 0.53 and 0.70 eV in PBEsol. Its other charges were started only there, and on another site its levels may differ. Of the four sites that F has, only three were calculated.", "VASP then ran HSE06 on two of the defect's structures and on the perfect cell, with the atoms held. Those are the states that were stable in r²SCAN or might become so, and the hybrid hasn't tested any other charge. The valence-band top is the perfect cell's highest level, moved by r²SCAN's step from its k-point to the true top, and the gap of 5.3 eV is HSE06's by our DFT code. These values leave out spin–orbit coupling, which narrows the ground state's gap by 0.11 eV.", "As the Fermi level rises through the gap, the defect's charge goes from +1 to 0. (+1/0) isn't settled: at a charge of 0, the study in r²SCAN, with self-interaction taken out, traps its electron, and the hybrid binds it less than that study does, and by under 0.6 eV if at all, on a structure from that study. It isn't known whether the defect can turn negative.", "Counting from the valence-band top, the study from r²SCAN's energies, in the same gap, has (+1/0) at 4.23 eV. That study's energy at a charge of 0 isn't plain r²SCAN's, whose self-interaction tends to spread a carrier. The trapped electron's energy is taken from its orbital, as calculated in the same structure without that carrier.", "At a charge of +1, one F atom nearby moves 1.7 Å, to lie between two empty sites, and then has 3 Ba at 2.59 Å, 1 F at 3.10 Å and 1 O at 3.11 Å.", "With self-interaction taken out, the study in r²SCAN traps an electron 1.06 eV from the conduction-band bottom, at a charge of 0. Methods can differ by half an eV or more on such a carrier, even on one structure.", "These further numbers aren't settled. A state at a charge of 0 isn't counted, since a carrier is bound less than in r²SCAN with its self-interaction taken out. If it is counted, then by HSE06's own states, at +1 and 0, (+1/0) lies 0.51 eV below the conduction-band bottom.", "No starting structure put a second electron into the first one's distortion, so a state with two may lie lower than any here, which would deepen its level or add one.", "The study in r²SCAN has these doubts, which the hybrid hasn't tested. With the Fermi level at the valence-band top, O on F's site and a distant vacancy of O together cost 1.9 eV less, so there this vacancy may turn into such a pair."]}, "run_times": {"this_property": ["Our DFT code, r²SCAN single point (20 atoms, 32 k-points): 19 s on 4 vCPUs (Intel Xeon).", "Our DFT code, HSE06 single point with band energies (20 atoms, 18 k-points, bands at 2 k-points): 53 s on 16 vCPUs (AMD EPYC).", "Our DFT code, r²SCAN single point with band energies (20 atoms, 60 k-points, bands at 4 k-points): 28 s on 4 vCPUs (Intel Xeon).", "Our DFT code, r²SCAN DFPT Γ-point phonons, permittivity and Born charges with their ground state (20 atoms, 32 k-points, further k-points of its own for the field's response): 57 s on 16 vCPUs (AMD EPYC).", "pydefect, finite-size charge corrections, 14 runs: 2 to 5 s each on 4 vCPUs, summing to 42 s.", "Its runs, timed or not, include those on the perfect crystal, and the semilocal search for the defect's structures."]}}